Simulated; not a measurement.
{"formula": "GaCrMoO6", "space_group": "P4_2nm", "property": "magnetic ground state among collinear orders", "method": {"name": "r²SCAN+U (U = 1 eV on Cr and 2.7 eV on Mo)", "program": "dft", "known_error": "On oxides and halides with a U in our tests, it told rightly whether a magnet has a net moment or is an antiferromagnet in 158 of 184, missed measured ordered moments by 0.3 μB on average, and gave an order to 10 of 11 that really have none. Its competing phases and elements may have used one too. Put on one zero, their energies agreed within 0.13 meV per atom in nine of ten, but about one magnetic run in fifty ended in another state."}, "notes": ["The moments are spins alone, and a site's is that within a sphere whose radius is about 0.4 of its atom's shortest bond.", "In our tests on oxides, the gap in r²SCAN with a U missed measured ones by 0.5 eV on average, and was about as often too wide as too narrow."], "caution": "Some of these results are doubtful; see the notes after them.", "structure": {"cell": {"a": 4.579, "c": 8.869}, "sites": [["Ga", "2a", 0, 0, 0], ["Cr", "2a", 0, 0, 0.3293], ["Mo", "2a", 0, 0, 0.6635], ["O", "4c", 0.1948, 0.1948, 0.8256], ["O", "4c", 0.1956, 0.1956, 0.5043], ["O", "4c", 0.2001, 0.2001, 0.1641]], "relaxed_in": "r²SCAN+U (U = 1 eV on Cr and 2.7 eV on Mo)", "starting_structure": "a calculated one from the Alexandria database"}, "values": {"magnetic_order": "antiferromagnetic", "kind_of_order_is_decided_in_this_method": true, "net_moment_μB_per_formula_unit": 0.0, "site_moments_μB": {"Cr": [2.37, -2.37]}, "list_of_orders": [{"order": "the ground state's order (spins opposed in all of the Cr–Cr pairs at 4.58 Å and half at 5.49 Å)", "energy_meV_per_magnetic_atom": -4.4}, {"order": "spins opposed in none of the Cr–Cr pairs at 4.58 Å and all at 5.49 Å", "energy_meV_per_magnetic_atom": -2.4}, {"order": "spins opposed in half of the Cr–Cr pairs at 4.58 Å and half at 5.49 Å", "energy_meV_per_magnetic_atom": -1.3}, {"order": "spins opposed in none of the Cr–Cr pairs at 4.58 Å and half at 5.49 Å", "energy_meV_per_magnetic_atom": -1.2}, {"order": "parallel spins", "energy_meV_per_magnetic_atom": 0}]}, "ground_state": {"method": "r²SCAN+U", "program": "dft", "energy_above_hull_meV_per_atom": 45}, "notes_on_the_results": {"notes": ["By their coarse meshes of k-points, the list's energies can be several meV off.", "Spins are opposed in all of the Cr–Cr pairs at 4.58 Å and in half at 5.49 Å. The spins form (111) layers 1.5 Å apart, two up and two down.", "This is the lowest state found from eight collinear starts. The list's distances and energies, per Cr, are from rougher runs with fewer k-points, on the structure relaxed from parallel spins. With the full k-points, and relaxed only where that promised a gain, this state lies 4.4 meV per Cr below parallel spins. Relaxing this order promised next to no gain, so its structure is the one to which the parallel start relaxed. The list leaves out the state without moments, which lies at +2809."]}}